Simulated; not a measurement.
{"formula": "CuZn", "space_group": "Pm-3m", "property": "the elastic constants, and the bulk, shear and Young's moduli", "method": {"name": "small strains, starting from the crystal as relaxed in revPBE+D3", "program": "our DFT code", "run_in": "revPBE+D3", "as_run": ["Our DFT code strained the relaxed crystal, in revPBE+D3."], "in_general": "The cell is strained slightly along each independent direction, its atoms are relaxed, and the elastic constants are read from the stresses, in the ground state's own method and magnetic order. The moduli are Hill's means for a dense polycrystal at 0 K. They say how a perfect crystal gives at first, and nothing of when it yields or breaks. Our DFT code, VASP or ABINIT gives the forces and stresses, and our own scripts fit the constants to them. Outside our DFT code they also relax the atoms, and they correct VASP's stress for its cutoff."}, "notes": ["Our DFT code strained the relaxed crystal, in revPBE+D3."], "caution": "Some of these results are doubtful; see the notes after them.", "structure": {"cell": {"a": 2.885}, "sites": [["Cu", "1a", 0, 0, 0], ["Zn", "1b", 0.5, 0.5, 0.5]], "relaxed_in": "revPBE+D3", "starting_structure": "a measured one from the Crystallography Open Database"}, "values": {"bulk_modulus_in_GPa": 145, "shear_modulus_in_GPa": 44, "Young's_modulus_in_GPa": 120}, "notes_on_the_results": {"notes": ["Elastic constants in GPa (atoms relaxed under strains of about 2%): C₁₁ = 154, C₁₂ = 140, C₄₄ = 115.", "A polycrystal, by Hill's mean: bulk modulus 145 GPa, shear modulus 44.1 GPa, Young's modulus 120 GPa, Poisson's ratio 0.36. The crystal is so anisotropic that the mean is only a rough guide, since Reuss's and Voigt's bounds put the shear modulus between 16.5 and 71.8 GPa."]}, "run_times": {"this_calculation": ["Our DFT code, revPBE+D3 relaxation in a fixed cell for the elastic constants, 2 runs (2 atoms, 28×28×28 k-mesh, 1 step): 5 s each on 16 vCPUs (AMD EPYC)."]}}